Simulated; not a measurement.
{"material": "amorphous Si₄₆Al₃₁Mg₂₃ oxide", "family": "silicate glasses and oxynitrides", "design": {"base": "Si", "second": "Al", "second_percent": 31, "third": "Mg", "third_percent": 23, "fourth": null, "fourth_percent": 0, "nitrogen": 0}, "nominal_atomic_percent": {"Al": 11.85, "Mg": 8.8, "O": 61.76, "Si": 17.59}, "method": "One cell of this glass, which learned potentials quenched from the melt and DFT then relaxed. One cell's values scatter about the glass's. Springs kept the hot anions from pairing. So fast a quench leaves more disorder than a real glass has, and the composition may really crystallise or unmix. VASP then calculated the cells in r²SCAN+rVV10 at one k-point, without spin. A learned potential proposes how the ions follow a strain or a field, and directions in which it slides are pinned. That can leave one cell's modulus a fifth too high. The moduli are Voigt's averages, an upper bound. Neighbours are counted within 1.32 times the cation's usual distance to its three nearest anions, and their means are over the cations. The mean bond length averages each kind of bond's median. The formation energy is from the elements' crystals and molecules, with no correction. The electrons' responses are plain r²SCAN's. The spectrum is of independent electrons on a finer mesh, with the empty bands raised by HSE06's shift. Tauc's line is fitted where α is 30,000 to 200,000 per cm, and no gap is given where it ends well below the cells' lowest transitions. The index is at 633 nm, from ε∞ in a finite field, with that spectrum's dispersion.", "check_against_measurements": {"summary": "Against measurements on dense films and bulk glasses of oxides and oxynitrides, this method's mean error, and its root-mean-square error in a change, were: density 1% low and 5% (45 cases); Young's modulus 18% low and 21% (29 cases); index 1% high and 3% (34 cases); dielectric constant κ 3% low and 37% (76 cases); Tauc gap 13% low and 23% (31 cases, and 1 with no value). Over amorphous materials of all sorts, they were 1% high and 2% for 50 bond lengths, and 1% high and 13% for 53 coordination numbers. No formation energy or thermal conductivity was compared.", "properties": {"density": {"bar": "met", "least_change_taken_as_resolved": "12%"}, "Young's modulus": {"bar": "missed, with an error in a change of 21% (23% among films), against a bar of 11% and 64% for predicting no change", "least_change_taken_as_resolved": "26%"}, "refractive index": {"bar": "missed, with an error in a change of 4.1% among films, against a bar of 3.5% and 19% for predicting no change", "least_change_taken_as_resolved": "7%"}, "dielectric constant κ": {"bar": "missed, with an error in a change of 37% (45% among films), against a bar of 15% and 90% for predicting no change", "least_change_taken_as_resolved": "45%"}, "Tauc gap": {"bar": "missed, with an error in a change of 23%, against a bar of 9% and 39% for predicting no change", "least_change_taken_as_resolved": "26%"}, "mean bond length": {"bar": "missed, with an error in a change of 2.7% among films, against a bar of 2% and 22% for predicting no change", "least_change_taken_as_resolved": "4%"}, "mean coordination number": {"bar": "missed, with an error in a change of 13% (15% among films), against a bar of 10% and 69% for predicting no change", "least_change_taken_as_resolved": "17%"}}}, "atoms_in_the_cell": {"Al": 12, "Mg": 9, "O": 63, "Si": 18}, "density_g_per_cm3": 2.627, "youngs_modulus_gpa": 94.439, "mean_coordination": 4.308, "mean_bond_length_angstrom": 1.785, "formation_energy_ev_per_atom": -3.038, "bulk_modulus_gpa": 68.895, "shear_modulus_gpa": 37.136, "failures": [], "structure_from_the_learned_potential": {"cubic_cell_side_angstrom": 10.932, "positions_angstrom": {"Al": [[3.075, 10.694, 9.074], [8.354, 2.806, 7.072], [3.052, 2.071, 7.449], [3.284, 5.159, 6.688], [7.733, 6.076, 7.061], [5.767, 3.657, 7.932], [4.276, 5.077, 3.589], [7.91, 7.152, 4.173], [6.788, 3.702, 10.632], [1.108, 10.233, 6.72], [4.59, 10.898, 3.262], [6.035, 0.726, 8.77]], "Mg": [[1.559, 3.72, 4.671], [9.049, 10.43, 7.217], [0.161, 7.72, 2.641], [7.326, 9.233, 10.246], [3.701, 1.448, 0.018], [6.359, 6.907, 1.242], [1.555, 7.966, 10.379], [9.981, 5.212, 5.839], [2.255, 9.006, 4.19]], "O": [[1.926, 0.784, 10.111], [3.941, 10.387, 10.735], [1.599, 2.753, 8.196], [10.048, 1.054, 10.375], [0.326, 9.691, 10.541], [9.472, 6.3, 7.49], [0.593, 5.159, 8.816], [10.088, 3.681, 7.198], [5.713, 4.339, 9.486], [6.073, 0.054, 4.122], [7.169, 6.209, 2.93], [7.308, 4.368, 7.272], [0.708, 0.625, 1.434], [2.086, 8.765, 6.217], [6.813, 7.468, 7.544], [4.619, 8.746, 6.761], [3.17, 6.637, 7.598], [8.556, 2.45, 5.352], [4.312, 1.294, 2.182], [0.413, 9.451, 3.584], [2.587, 4.473, 3.166], [9.53, 7.83, 3.891], [9.379, 6.027, 10.078], [8.186, 7.81, 0.618], [5.86, 2.507, 0.629], [5.245, 3.744, 3.037], [6.036, 9.853, 8.618], [4.293, 1.222, 8.956], [0.003, 7.455, 0.75], [4.436, 6.327, 2.269], [5.71, 8.475, 0.286], [4.074, 5.485, 5.205], [8.21, 3.712, 3.058], [4.073, 3.678, 7.369], [1.608, 1.958, 3.497], [7.123, 4.976, 0.851], [8.218, 5.994, 5.391], [8.925, 1.339, 8.014], [9.956, 1.874, 3.035], [3.45, 3.273, 0.991], [1.48, 4.696, 6.416], [0.833, 3.287, 1.494], [7.152, 9.902, 6.371], [8.689, 10.311, 4.264], [4.29, 9.466, 2.32], [9.441, 5.718, 1.799], [0.165, 7.728, 8.957], [2.179, 5.635, 0.952], [8.262, 2.989, 10.001], [2.768, 8.919, 8.797], [0.109, 10.348, 8.149], [6.788, 8.443, 4.311], [2.789, 2.264, 5.628], [2.579, 0.265, 7.428], [2.075, 7.404, 3.006], [3.122, 7.971, 0.616], [0.832, 0.461, 5.453], [10.279, 9.361, 6.056], [3.141, 10.809, 4.295], [7.372, 0.515, 9.999], [10.523, 4.028, 4.39], [8.889, 9.288, 9.004], [6.505, 2.039, 7.68]], "Si": [[0.523, 0.387, 10.778], [9.295, 2.99, 4.044], [4.868, 2.776, 1.852], [8.661, 1.485, 9.641], [0.462, 1.919, 2.343], [3.17, 8.211, 7.343], [8.011, 5.027, 2.201], [10.004, 9.335, 4.472], [2.964, 6.82, 1.804], [0.681, 3.938, 7.709], [2.204, 4.143, 1.614], [7.144, 9.958, 4.676], [10.465, 9.251, 9.149], [4.34, 9.153, 0.742], [9.456, 6.822, 0.564], [2.133, 1.059, 4.776], [6.139, 8.904, 7.299], [10.34, 6.247, 8.824]]}}, "structure_relaxed_by_dft": {"cubic_cell_side_angstrom": 10.913, "positions_angstrom": {"Al": [[3.074, 10.673, 9.056], [8.343, 2.79, 7.054], [3.059, 2.06, 7.441], [3.277, 5.146, 6.681], [7.727, 6.06, 7.039], [5.765, 3.646, 7.898], [4.284, 5.083, 3.583], [7.888, 7.146, 4.163], [6.775, 3.701, 10.605], [1.095, 10.217, 6.71], [4.574, 10.885, 3.265], [6.027, 0.721, 8.753]], "Mg": [[1.558, 3.712, 4.66], [9.037, 10.417, 7.216], [0.161, 7.712, 2.64], [7.316, 9.228, 10.254], [3.703, 1.457, 0.006], [6.341, 6.895, 1.238], [1.566, 7.934, 10.345], [9.982, 5.21, 5.816], [2.259, 8.979, 4.185]], "O": [[1.928, 0.78, 10.084], [3.948, 10.382, 10.709], [1.606, 2.743, 8.186], [10.034, 1.053, 10.378], [0.33, 9.664, 10.531], [9.459, 6.277, 7.474], [0.586, 5.135, 8.813], [10.067, 3.667, 7.179], [5.712, 4.333, 9.45], [6.052, 0.076, 4.133], [7.138, 6.199, 2.93], [7.304, 4.353, 7.243], [0.731, 0.615, 1.436], [2.07, 8.745, 6.209], [6.803, 7.45, 7.525], [4.608, 8.731, 6.741], [3.154, 6.622, 7.591], [8.545, 2.417, 5.341], [4.301, 1.294, 2.183], [0.421, 9.444, 3.58], [2.589, 4.476, 3.158], [9.504, 7.83, 3.878], [9.347, 6.015, 10.066], [8.175, 7.806, 0.637], [5.837, 2.502, 0.606], [5.242, 3.748, 3.025], [6.017, 9.834, 8.611], [4.285, 1.228, 8.92], [0.014, 7.431, 0.747], [4.433, 6.324, 2.258], [5.7, 8.458, 0.278], [4.069, 5.49, 5.202], [8.181, 3.696, 3.056], [4.071, 3.669, 7.35], [1.607, 1.959, 3.495], [7.096, 4.966, 0.851], [8.214, 5.984, 5.371], [8.923, 1.338, 8.01], [9.932, 1.857, 3.013], [3.44, 3.268, 0.986], [1.476, 4.687, 6.405], [0.821, 3.286, 1.488], [7.142, 9.892, 6.368], [8.669, 10.307, 4.247], [4.296, 9.454, 2.319], [9.418, 5.701, 1.806], [0.163, 7.706, 8.942], [2.174, 5.631, 0.935], [8.259, 2.994, 9.997], [2.765, 8.901, 8.789], [0.106, 10.327, 8.143], [6.767, 8.438, 4.312], [2.79, 2.264, 5.623], [2.575, 0.256, 7.408], [2.069, 7.386, 3.009], [3.112, 7.972, 0.617], [0.815, 0.475, 5.453], [10.256, 9.35, 6.048], [3.133, 10.785, 4.298], [7.359, 0.519, 9.986], [10.506, 4.01, 4.376], [8.865, 9.274, 8.997], [6.507, 2.028, 7.661]], "Si": [[0.532, 0.38, 10.761], [9.276, 2.971, 4.03], [4.862, 2.771, 1.846], [8.653, 1.487, 9.636], [0.465, 1.912, 2.336], [3.16, 8.196, 7.331], [7.982, 5.014, 2.203], [9.985, 9.332, 4.462], [2.956, 6.814, 1.798], [0.677, 3.92, 7.699], [2.195, 4.141, 1.605], [7.127, 9.956, 4.675], [10.443, 9.229, 9.143], [4.333, 9.144, 0.737], [9.44, 6.808, 0.572], [2.126, 1.057, 4.777], [6.129, 8.887, 7.29], [10.317, 6.227, 8.816]]}}, "run_times": ["melt and quench on the learned potential PET-MAD-S 1.6, 6 runs (99 to 102 atoms): 4,130 to 5,394 s each on 4 vCPUs (AMD EPYC).", "r²SCAN+rVV10 relaxation in VASP, 6 runs (99 to 102 atoms): 166 to 466 s each on 16 vCPUs (AMD EPYC, Intel Xeon).", "r²SCAN response to a field in VASP, 4 runs (102 atoms): 457 to 786 s each on 16 vCPUs (AMD EPYC, Intel Xeon).", "r²SCAN+rVV10 force constants in VASP, 4 runs (102 atoms): 390 to 829 s each on 16 vCPUs (AMD EPYC).", "r²SCAN+rVV10 elastic constants in VASP, 6 runs (99 to 102 atoms): 597 to 919 s each on 16 vCPUs (AMD EPYC, Intel Xeon).", "HSE06 levels in VASP, 4 runs (102 atoms): 93 to 124 s each on 16 vCPUs (Intel Xeon).", "r²SCAN optical spectrum in VASP, 4 runs (102 atoms): 310 to 708 s each on 16 vCPUs (AMD EPYC, Intel Xeon)."]}